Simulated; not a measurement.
{"film": "amorphous In–Ga–Zn oxide (In:Ga:Zn = 2:1:1)", "defect": "one H in an oxygen vacancy", "method": "Plane-wave PAW DFT in VASP 6.6.1, with the potentials In_d, Ga_d_GW, Zn, O and H, at 450 eV, in a periodic amorphous cell of about 72 metal atoms, made self-consistent at the one k-point (¼, ¼, ¼). Each run begins with a rough one in PBEsol, which in a charged cell gives a BRMIX warning, as it starts from neutral atoms. Every run is a single point at a structure that r²SCAN relaxed in our DFT code, in a cell that a learned potential had quenched. A defect's structure is a minimum from a search about one site. It needn't be the lowest there, nor its charge the stable one. The cell has one defect for about 100 O, and a uniform background cancels any charge. Its O are matched to the perfect film's by the least movement, which also names any vacant site, and a distance from the defect is from the nearest of that site and its H. r²SCAN and LAK are meta-GGAs, and HSE06 is a screened hybrid. A shift is a core electron's binding energy, as XPS sees it, less its element's mean in the perfect cell. An initial-state shift has no hole, and is that of the depth of r²SCAN's 1s level, for the metals too. A shift with the hole comes from the cost in total energy of taking an electron from one atom's O 1s, In 3d, Ga 2p or Zn 2p shell and out of the cell, while the valence electrons relax, without spin, and the atoms and the other core electrons are held. That cost less the 1s level's depth is set against its mean over eight O, or two atoms of that metal, drawn at random from the perfect cell, and the difference is added to the initial-state shift. A defect's cell is aligned with the perfect one on the levels of the half of the atoms that lie furthest from the defect. The atoms described are any hydroxyl's O, the nearest metal to any H on metal and, where electrons are trapped, the nearby metal or pair of metals whose spheres gain most s electrons in r²SCAN. Beside an H, those must also match the metals that hold the electrons in our DFT code. If that leaves no O or no metal, the most changed one is added, which is that within 4 Å whose 1s level the defect moves most, up or down. In, Ga and Zn count as bonded to O within 2.65, 2.35 and 2.5 Å, and to H within 2.45, 2.2 and 2.25, and H to O within 1.3.", "film's_making": "The film is modelled by 8 cubic, periodic and stoichiometric cells of 171 atoms, with no surface and no hydrogen of their own. A learned potential cooled each from a melt, at 10 K/ps from 1,900 to 700 K, at no pressure. r²SCAN relaxed the cells to zero pressure, though a cube keeps a shear stress of about 1 GPa, and aged them: it put a vacancy (neutral, and +2) or a proton at each O, or a hydride beside each metal atom, relaxed, undid that and relaxed again, and kept any form that was over 0.04 eV lower with no O–O or metal–metal bond. A wider search can still find lower ones. A sputtered or ALD film isn't made so, and its structure may differ.", "known_errors": "An initial-state shift can have the wrong sign beside a defect: in our first 450 or so defects, r²SCAN's hole added 0.4 to 1.0 eV at a hydroxyl, and took 0.3 to 1.0 eV from a metal with trapped electrons, 0.2 ± 0.1 from a hydride's metal and 0.1 ± 0.2 from an O beside a vacancy. Beside a charged defect that was alone, with no free carriers, the shifts would be roughly 0.2 eV higher for each positive charge and lower for each negative one, which can be 100% of them, and that isn't added. The few drawn atoms leave the zero of the shifts with a hole unsure by about 0.04 eV, or 8% of a shift of 0.5 eV. In five defects' cells, a cutoff of 600 eV or four k-points moved r²SCAN's shifts by at most 0.01 eV, or 2% of their mean size. Between gases, such shifts were within about 5% of those of PySCF with all electrons, though each metal had only two or three gases. No larger cell was tried, and no second code has repeated a film.", "lab_check": "Against hydroxyls' measured O 1s shifts in eight crystalline hydroxides and oxyhydroxides, r²SCAN's were 14% (0.16 eV) off on average, mostly too small, which passes our bar of 25%. LAK's and HSE06's were 12% off. In amorphous InGaZnO₄, ZnGa₂O₄ and ZnAl₂O₄, seven separations of O 1s from a metal's line, less the same in that metal's own oxide, were 92% (0.23 eV) off in r²SCAN, which misses that bar, though the sources themselves scatter by 0.1 to 0.3 eV. The shifts of metal–metal bonds in GaSe and InSe had the right sign and were 33% too small, but are too few for a test. No shift at a vacancy or a hydride was checked.", "series": "XPS shifts: single H atoms in oxygen vacancies in amorphous In–Ga–Zn oxide (In:Ga:Zn = 2:1:1)", "cell": {"name": "cell 3, site 115", "atoms_with_no_defect": "In36 Ga18 Zn18 O99", "side_Å": 13.0, "film's_density_g/cm³": 6.1}, "charge": "+1", "hydrogen_is": "H on metal", "metals_about_the_vacant_site_in_the_perfect_film": "In3Zn", "atoms_within_4_Å_of_the_defect_or_described_below,_by_their_numbers_in_this_cell,_xyz_in_Å": "the vacant site: 0.36 0.34 0.19; H 170: 0.00 0.00 0.00; Zn 58: -1.45 0.79 0.42; In 3: 1.02 -0.71 -1.68; In 13: -0.14 -1.73 1.31; O 111: 0.62 -2.48 -0.44; O 164: -0.86 2.58 0.70; In 29: 1.16 2.60 1.24; O 153: -1.68 -0.41 2.02; O 103: 2.88 -0.56 -0.76; O 156: 0.07 0.75 -2.75; O 89: 1.42 -1.38 2.53; O 87: -3.00 0.78 -0.69; O 92: 2.92 1.49 1.73; O 154: 1.54 3.19 -0.86; O 131: 0.60 1.77 3.21; O 150: -0.42 -1.96 -2.84; In 20: 0.21 2.75 -2.39; O 100: -1.77 -3.01 0.84; Zn 54: -0.97 0.51 3.54; Zn 65: 2.36 0.55 3.43; In 6: -1.41 -3.26 -1.40; In 0: 4.16 0.27 0.61", "atoms": [{"line": "O 1s of atom 111", "is": "the most changed O within 4 Å", "neighbours_(and_how_many_O_each_metal_has)": "Ga at 1.90 Å (5 O), In at 2.05 Å (4 O), In at 2.20 Å (5 O), In at 2.38 Å (7 O)", "from_the_defect_Å": 2.59, "in_the_perfect_film": "Ga at 1.91 Å (5 O), In at 2.05 Å (5 O), In at 2.25 Å (6 O), In at 2.36 Å (6 O)", "moved_from_there_Å": 0.11, "initial-state_shift_in_r²SCAN_eV": 0.12, "of_which_the_change_from_the_perfect_film_eV": 0.31, "shift_with_the_hole_eV": {"r²SCAN": 0.18, "LAK": 0.16, "HSE06": 0.19}}, {"line": "Zn 2p of atom 58", "is": "the nearest metal to an H on metal", "neighbours": "O at 1.90, 1.91 and 2.02 Å; H at 1.70 Å; nearest metal In at 2.97 Å", "from_the_defect_Å": 1.7, "in_the_perfect_film": "O at 1.92, 1.93, 1.97 and 2.01 Å; nearest metal In at 2.97 Å", "moved_from_there_Å": 0.15, "initial-state_shift_in_r²SCAN_eV": 0.69, "of_which_the_change_from_the_perfect_film_eV": 0.47, "shift_with_the_hole_eV": {"r²SCAN": 0.39, "LAK": 0.36, "HSE06": 0.42}}], "other_atoms_within_4_Å": {"columns": "the atom (and its neighbours), its distance from the defect in Å, its initial-state shift in r²SCAN, and the change in that from the perfect film, in eV", "rows": ["In 3 (5 O and 1 H, was 6 O) 2.08 -0.03 0.33", "In 13 (4 O and 1 H, was 5 O) 2.17 0.51 0.24", "O 164 (In2Zn) 2.59 -0.03 -0.01", "In 29 (5 O, was 6 O) 2.62 0.02 0.12", "O 153 (In2Zn2) 2.66 0.71 0.04", "O 103 (In3) 2.84 -0.44 0.13", "O 156 (In3) 2.85 -0.33 0.22", "O 89 (InZn3) 3.09 0.22 -0.28", "O 87 (InGaZn, was In2GaZn) 3.18 0.59 -0.14", "O 92 (In3Zn) 3.21 0.02 0.10", "O 154 (In3Zn) 3.26 -0.04 -0.01", "O 131 (InGaZn2) 3.34 0.37 0.03", "O 150 (In4) 3.47 -0.13 0.06", "In 20 (5 O, was 4 O) 3.53 0.05 0.13", "O 100 (In4) 3.59 0.40 0.11", "Zn 54 (4 O) 3.60 0.08 -0.09", "Zn 65 (6 O, was 4 O) 3.81 -0.10 -0.27", "In 6 (7 O, was 6 O) 3.81 0.34 0.13", "In 0 (5 O) 3.82 0.06 0.00"]}, "initial-state_shifts_in_r²SCAN_of_the_cell's_98_O": {"mean_change_from_the_perfect_film_of_the_12_within_4_Å_eV": 0.05, "greatest_eV": {"here": 0.98, "at_the_same_sites_in_the_perfect_film": 0.96}, "number_over_+0.8_eV": {"here": 1, "at_the_same_sites_in_the_perfect_film": 1}}, "rough_addition_to_the_shifts_beside_the_defect_if_it_were_alone,_with_no_background_or_free_carriers,_as_a_point_charge_in_the_film's_calculated_static_permittivity_eV": 0.19, "mean_seconds_for_one_hole_on_16_vCPUs,_with_the_last_two_starting_from_r²SCAN's_orbitals": {"the start in PBEsol": 240, "r²SCAN": 376, "LAK": 549, "HSE06": 2474}, "run_times": ["r²SCAN ground state, with core levels and field gradients, in VASP, 2 runs (171 atoms): 470 to 623 s each on 16 vCPUs (AMD EPYC, Intel Xeon).", "single points with a core hole in r²SCAN, then LAK, then HSE06, in VASP, 2 runs (171 atoms): 3,509 to 3,772 s each on 16 vCPUs (Intel Xeon).", "LAK ground state, with core levels and field gradients, in VASP (171 atoms): 803 s on 16 vCPUs (Intel Xeon).", "HSE06 ground state, with core levels and field gradients, in VASP (171 atoms): 2,886 s on 16 vCPUs (Intel Xeon)."]}